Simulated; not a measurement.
{"formula": "Cs2Mn3ScF12", "space_group": "R-3m", "property": "relaxed structure and formation energy", "method": {"name": "r²SCAN+U (U = 1.7 eV on Mn)", "program": "dft", "known_error": "On oxides and halides with a U in our tests, it missed measured formation enthalpies by 0.03 eV per atom and volumes by 1% on average. Its competing phases and elements may have used any of our builds. Put on one zero, their energies agreed within 0.13 meV per atom in nine of ten, but about one magnetic run in fifty ended in another state."}, "notes": ["A learned potential took the relaxation's first steps, and DFT finished it. No distortion of lower symmetry was looked for, except any that an order of spins or orbitals brings, so the crystal may be unstable against one.", "The hull is built from a list of measured and predicted phases of these elements, in the same method. Most of those were relaxed by a learned potential and then loosely by DFT, which in a few left the potential's cell as it was.", "The energies of the metals with a U, and of O₂, F₂ and Cl₂, each have a shift that is fitted to measured formation enthalpies.", "In our tests on fluorides of Cr and Co, the method favoured the metal's higher valence by about 0.2 eV per metal atom, which bears on the energy above the hull.", "A label such as F1 counts that element's sites, in the structure's order.", "The formation energy is relative to bcc Cs, Mn's fitted energy, hcp Sc (ferromagnetic in r²SCAN, unlike the real metal; the moments lower that metal by about 40 meV per Sc atom) and F₂'s fitted energy.", "Our list of phases has no other structure of this formula, so none was compared.", "r²SCAN+U can choose the wrong magnetic order, or give one to a crystal that really has none."], "caution": "Some of these results are doubtful; see the notes after them.", "structure": {"cell": {"a": 7.477, "c": 19.048}, "sites": [["Cs", "6c", 0, 0, 0.38], ["Mn", "9d", 0.5, 0, 0.5], ["Sc", "3a", 0, 0, 0], ["F", "18h", 0.1282, 0.8718, 0.1871], ["F", "18h", 0.1297, 0.8703, 0.9416]], "relaxed_in": "r²SCAN+U (U = 1.7 eV on Mn)", "before_relaxation": {"source": "a calculated one from the Alexandria database", "space_group": "R-3m", "cell": {"a": 7.588, "c": 19.292}, "sites": [["Cs", "6c", 0, 0, 0.3788], ["Mn", "9d", 0.5, 0, 0.5], ["Sc", "3a", 0, 0, 0], ["F", "18h", 0.1281, 0.8719, 0.1875], ["F", "18h", 0.129, 0.871, 0.9416]]}}, "values": {"formation_energy_eV_per_atom": -3.291, "energy_above_hull_meV_per_atom": 0, "band_gap_eV": 0.0, "states_at_fermi_level_per_eV_per_atom": 0.017, "unenhanced_sommerfeld_coefficient_mJ_per_K2_per_mol_of_atoms": 0.04, "density_g_per_cm3": 3.8, "volume_Å3_per_atom": 17.08, "magnetic_order": "ferromagnetic", "kind_of_order_is_decided_in_this_method": false, "net_moment_μB_per_formula_unit": 14.0, "dimensions_of_bonding": 3, "is_polar": false, "nearest_neighbours_Å": {"Mn–F": 2.0, "Sc–F": 2.01, "Cs–F": 3.27}, "neighbours": {"Cs": "15 F (6 at 3.27 to 3.31 and 9 at 3.77 to 3.78 Å) [3 more F at 4.03 Å]", "Mn": "6 F (4 at 2.00 and 2 at 2.12 Å) [MnF₆ octahedron]", "Sc": "6 F at 2.01 Å [ScF₆ octahedron]", "F1": "2 Mn at 2.00 Å (139° apart) and 2 Cs at 3.27 and 3.77 Å", "F2": "1 Sc at 2.01 Å, 1 Mn at 2.12 Å (Sc–F–Mn 137°) and 3 Cs (1 at 3.31 and 2 at 3.78 Å)"}, "shortest_distances_of_other_pairs_Å": {"Mn–Mn": 3.74, "Mn–Sc": 3.84}, "lowest_mixture_of_other_formulas": [{"formula": "CsMnScF6", "space_group": "Imma", "share_of_atoms": 0.5, "formation_energy_eV_per_atom": -3.598, "structure_is_by_analogy": true}, {"formula": "CsMnF4", "space_group": "P4/n", "share_of_atoms": 0.333, "formation_energy_eV_per_atom": -2.977, "structure_is_from": "the Materials Project"}, {"formula": "MnF2", "space_group": "P4_2/mnm", "share_of_atoms": 0.167, "formation_energy_eV_per_atom": -2.953, "structure_is_from": "the Materials Project"}], "energy_above_that_mixture_meV_per_atom": -7}, "notes_on_the_results": {"notes": ["The states at the Fermi level are averaged over about 0.1 eV. The mesh of k-points doesn't resolve so few, so they and the Sommerfeld coefficient are only rough.", "Another state ties with parallel spins, which are shown by convention.", "Through its 6 F, Mn shares corners with 4 Mn (Mn–F–Mn 139°) and 2 Sc. Through its 6 F, Sc shares corners with 6 Mn. That count leaves out Cs.", "The magnetic order is undecided, since the lowest states are too close to rank with confidence.", "Occupations of the d shells' natural orbitals, out of 1 for each spin, with U = 1.7 eV on Mn: Mn, majority 1.00 × 3, 0.99, 0.79 and minority 0.11, 0.08, 0.04, 0.03 × 2.", "The electrons with a U may settle in several states, and this is the lowest that a search found in this cell.", "Any gap is under 0.05 eV, as the valence and conduction bands touch or nearly do. They are at most 0.03 eV apart.", "The crystal comes out as a metal with its U, which suits insulators: a U favours moments, and an order of charges or orbitals that would open a gap can be missed."]}, "run_times": {"relaxation_and_ground_state": ["The learned potential PET-OMat, first guess at the structure, which DFT may not use (18 atoms): 8 s on 4 vCPUs (AMD EPYC).", "r²SCAN+U single point, 5 runs (18 atoms, spin-polarised): from 15 s (16 k-points, light settings) to 40 s (4×4×4 k-mesh, light settings) on 4 vCPUs (Intel Xeon), summing to 2.1 min.", "r²SCAN+U single point, 10 runs (spin-polarised): from 12 s (18 atoms, 128 k-points) to 66 s (72 atoms, 16 k-points, light settings) on 16 vCPUs (Intel Xeon), summing to 5.7 min.", "r²SCAN+U search for the lowest filling of the orbitals, 2 runs (18 atoms, 2×2×2 k-mesh, spin-polarised, light settings): 21 to 25 s each on 4 vCPUs (Intel Xeon).", "r²SCAN+U relaxation (18 atoms, 5×5×5 k-mesh, spin-polarised, 5 steps): 21 s on 16 vCPUs (Intel Xeon).", "r²SCAN+U single point with band energies, 4 runs (18 atoms, 128 k-points, spin-polarised): from 18 s (bands at 37 k-points) to 22 s (bands at 39 k-points) on 16 vCPUs (Intel Xeon), summing to 81 s.", "Together these used 2.2 vCPU-hours."]}}